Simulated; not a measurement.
{"formula": "La6Pt2C", "space_group": "P2_1/c", "property": "Bader charges", "method": {"name": "r²SCAN, with Bader's analysis of the density", "program": "our DFT code", "known_error": "In our tests on over 100 crystals, our DFT code's and VASP's mean charges of an element differed by 0.01 e in the median, and by about 0.3 e at most, in perchlorates, where our DFT code's match a calculation with all the electrons."}, "notes": ["Sites are numbered by element in the order of the structure's list, and are given only where an element's atoms differ by 0.05 e or more.", "A Bader charge is not an oxidation state: in a salt it's usually smaller, and in an alloy it also counts how the atoms share the space.", "Our own script averages the atoms' charges, and gives any maximum of the density on a bond between two like atoms of a non-metal or metalloid to those atoms.", "The values leave out spin–orbit coupling."], "caution": "Some of these results are doubtful; see the notes after them.", "structure": {"cell": {"a": 6.863, "b": 7.413, "c": 12.157, "beta": 122.24}, "sites": [["La", "4e", 0.1113, 0.041, 0.2383], ["La", "4e", 0.233, 0.6881, 0.0628], ["La", "4e", 0.3694, 0.1734, 0.0607], ["Pt", "4e", 0.3123, 0.1032, 0.7612], ["C", "2a", 0, 0, 0]], "relaxed_in": "r²SCAN", "starting_structure": "a calculated one from the Alexandria database"}, "values": {"mean_charges_e": null}, "ground_state": {"method": "r²SCAN", "program": "our DFT code", "energy_above_hull_meV_per_atom": 24, "magnetic_order": "ferromagnetic", "kind_of_order_is_decided_in_this_method": false}, "notes_on_the_results": {"notes": ["A run for this analysis departs from the ground state's: a moment differs by 0.47 μB. So one of the two isn't converged, or they are in different states. For that reason its figures, which follow, don't count as the crystal's values.", "Bader charges, in e, as each element's mean: La +1.06, Pt −2.21 and C −1.96.", "Where an element's atoms differ, their charges by site are: La1 +1.08, La2 +0.95 and La3 +1.15.", "The atoms' regions have mean volumes, in Å³, of: La 28.5, Pt 36.3 and C 17.7.", "The remaining notes are on the crystal's structure and ground state.", "The magnetic order is undecided, since the lowest states are too close to rank with confidence. DFT often gives a metal weak moments that the real one lacks, so this one's may not be real."]}, "run_times": {"this_property": ["Our DFT code, r²SCAN single point with Bader charges (18 atoms, 180 k-points, spin-polarised): 4.5 min on 16 vCPUs (Intel Xeon)."]}}